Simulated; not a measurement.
{"formula": "LiPbMnO4", "space_group": "Imma", "property": "effective masses", "method": {"name": "r²SCAN+U without spin–orbit coupling or phonons, as the bare bands' conductivity masses, averaged over each edge's carriers at 300 K", "program": "The DFT code and BoltzTraP2 26.3.1", "known_error": "We have no test on magnets, whose masses depend strongly on the functional and the U."}, "notes": ["A carrier's mass is the harmonic mean over directions.", "The distance to the next band is the least at one k-point, among the states within 0.1 eV of the edge.", "Spin–orbit coupling on its heavy atoms can change the masses markedly.", "The moments are held in their order, which a real crystal may have lost at 300 K. Another order, even of nearly the same energy, can halve or double a heavy mass.", "These masses can depend strongly on the U, and with the same U two codes differed by a quarter in one of our tests. Real carriers in such a crystal may hop as small polarons, which are left out.", "Coordinates of k are in the reciprocal axes of the conventional cell.", "The remaining notes are on the crystal's structure and ground state.", "In our tests on oxides, the gap in r²SCAN with a U missed measured ones by 0.5 eV on average, and was about as often too wide as too narrow.", "r²SCAN+U can choose the wrong magnetic order, or give one to a crystal that really has none."], "caution": "Some of these results are doubtful; see the notes after them.", "values": {"electron_mass_mₑ": 0.42, "electron_masses_by_direction_mₑ": {"along b": 0.35, "along a": 0.41, "along c": 0.52}, "electron_density_of_states_mass_mₑ": 0.42, "effective_density_of_conduction_states_at_300_K_per_cm3": 6.7e+18, "conduction_bottom_at": "Γ", "distance_to_the_next_conduction_band_of_its_spin_eV": 1.19, "hole_mass_mₑ": 2.5, "hole_masses_by_direction_mₑ": {"along c": 1.6, "along a": 2.5, "along b": 5.3}, "hole_density_of_states_mass_mₑ": 3.8, "effective_density_of_valence_states_at_300_K_per_cm3": 1.9e+20, "valence_top_at": "zone-boundary point k = (0.5, 0, 0.5)", "distance_to_the_next_valence_band_of_its_spin_eV": 0.86}, "structure": {"cell": {"a": 5.827, "b": 6.434, "c": 9.296}, "sites": [["Li", "4e", 0, 0.25, 0.6304], ["Pb", "4a", 0, 0, 0], ["Mn", "4c", 0.25, 0.25, 0.25], ["O", "8h", 0, 0.0469, 0.2396], ["O", "8i", 0.2454, 0.25, 0.0026]], "relaxed_in": "r²SCAN+U (U = 1.7 eV on Mn)", "starting_structure": "a calculated one from the Alexandria database"}, "ground_state": {"method": "r²SCAN+U", "program": "dft", "energy_above_hull_meV_per_atom": 125, "magnetic_order": "antiferromagnetic"}, "notes_on_the_results": {"notes": ["The gap of these bands, 0.90 eV, is well under HSE06's, 1.93, but HSE06 can overstate the gaps of such compounds, so either may be the nearer."]}, "run_times": {"this_property": ["r²SCAN+U single point with band energies, 5 runs (14 atoms, 240 k-points, spin-polarised): from 26 s (bands at 88 k-points) to 52 s (bands at 320 k-points) on 16 vCPUs (Intel Xeon), summing to 3.3 min.", "BoltzTraP2, band interpolation and Boltzmann transport (14 atoms, 4 bands, 597 irreducible k-points): 9 s on 4 vCPUs (AMD EPYC).", "Together these used 54 vCPU-minutes."]}}